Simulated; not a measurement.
{"formula": "Cu2MgSnTe4", "space_group": "Pmn2_1", "property": "electric field gradients and quadrupole couplings", "method": {"name": "r²SCAN+rVV10", "program": "dft", "known_error": "In our tests on 74 crystals, 83 quadrupole couplings of various elements lay typically 10% from the measured ones, and within 25% four times in five, though small ones can be far off."}, "notes": ["The gradients are for atoms at rest. Vzz is the tensor's principal value of largest size. A coupling is the size of eQVzz/h, for the isotope's tabulated quadrupole moment Q (Stone, IAEA, INDC(NDS)-0833, 2021). A site's number counts its element's sites in the structure's order.", "Spin–orbit coupling is left out, which can move the gradients at and beside Sn and Te. In our tests it moved some heavy elements' by next to nothing, and Bi's in Bi₂Se₃ by over half.", "The remaining notes are on the crystal's structure and ground state.", "r²SCAN+rVV10 puts Cu's and Ag's filled d levels too high, so such a compound's gap is typically 0.6 to 1.1 eV too narrow, and can close.", "With spin–orbit coupling a gap in r²SCAN+rVV10 is usually too narrow, so it needn't be nearer the real one than the gap without."], "values": {"sites": {"Cu": {"Vzz_1e21_V_per_m2": -1.43, "asymmetry": 0.57, "Vzz_axis": "at 78° to its shortest bond (to Te)", "isotope": "63Cu", "quadrupole_coupling_size_MHz": 7.62, "highest_NQR_line_MHz": 4.01}, "Mg": {"Vzz_1e21_V_per_m2": -0.135, "asymmetry": 0.61, "isotope": "25Mg", "quadrupole_coupling_size_MHz": 0.65, "highest_NQR_line_MHz": 0.184}, "Sn": {"Vzz_1e21_V_per_m2": 0.91, "asymmetry": 0.38}, "Te1": {"Vzz_1e21_V_per_m2": 43.1, "asymmetry": 0.02}, "Te2": {"Vzz_1e21_V_per_m2": 43.4, "asymmetry": 0.05}, "Te3": {"Vzz_1e21_V_per_m2": 41.5, "asymmetry": 0.06}}}, "structure": {"cell": {"a": 8.724, "b": 7.537, "c": 7.184}, "sites": [["Cu", "4b", 0.2505, 0.1677, 0], ["Mg", "2a", 0, 0.662, 0.0028], ["Sn", "2a", 0, 0.3326, 0.502], ["Te", "2a", 0, 0.3082, 0.1133], ["Te", "2a", 0, 0.6863, 0.6146], ["Te", "4b", 0.2495, 0.8534, 0.1428]], "relaxed_in": "r²SCAN+rVV10", "starting_structure": "a calculated one from the Open Quantum Materials Database"}, "ground_state": {"method": "r²SCAN+rVV10", "program": "dft", "energy_above_hull_meV_per_atom": 35, "magnetic_order": "none"}, "notes_on_the_results": {"notes": ["By Löwdin's projections, Cu's d orbitals hold 9.84 electrons, and dxy + dx²−y² − (dxz + dyz)/2 − dz² is −0.02, with z along the axis of Vzz. These counts move charge from anions to cations, so they compare only between sites with like neighbours, and to about 0.03 electron. A positive imbalance makes Vzz more positive, but uneven p orbitals, which aren't counted, often outweigh it."]}, "run_times": {"this_property": ["r²SCAN+rVV10 single point with electric field gradients (16 atoms, 96 k-points): 25 s on 16 vCPUs (AMD EPYC).", "r²SCAN+rVV10 single point (16 atoms, 96 k-points): 34 s on 16 vCPUs (AMD EPYC).", "Together these used 16 vCPU-minutes."]}}